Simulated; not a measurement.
{"formula": "Nb2S9", "space_group": "P-1", "property": "point defect", "of": {"defect": "P on S's site", "site": ["S", "2i", 0.0087, 0.5847, 0.7934]}, "method": {"name": "DD-RSH-CAM supercell at one k-point, with the atoms held where r²SCAN+rVV10 left them after a search in PBEsol, and corrected for its size", "program": "VASP 6.6.1, with our DFT code for the band gap and the permittivities, and pydefect 0.10.1 for the correction", "known_error": "Four deep acceptors' levels were 0.4 to 1.2 eV deeper than measured."}, "notes": ["VASP then ran DD-RSH-CAM on three of the defect's structures and on the perfect cell, with the atoms held. Those are the states that were stable in r²SCAN or might become so, and the hybrid hasn't tested any other charge. The valence-band top is the perfect cell's highest level, moved by r²SCAN's step from its k-point to the true top, and the gap of 2.4 eV is DD-RSH-CAM's by our DFT code. DD-RSH-CAM's share of exact exchange falls from 100% at short range to 15% at long range, which is the inverse of the crystal's electronic permittivity, and is half way between at 0.4 Å. Where a band edge is made of d levels whose shell isn't full, DD-RSH-CAM's gap can be far too wide: by 1 to 3 eV in the monoxides from MnO to NiO (Liu et al., 2020, J. Phys.: Condens. Matter 32, 015502). In our tests it is 0.7 eV too wide in TiO₂, whose shell is empty, and in LiCoO₂, whose cobalt has no moment, it is 6.5 eV where HSE06 gives 4.2.", "The remaining notes are on the crystal's structure and ground state.", "The gap in r²SCAN+rVV10 is typically 20 to 30% too narrow, by our tests."], "caution": "Some of these results are doubtful; see the notes after them.", "values": {"stable_charges": null, "transition_levels": null}, "structure": {"cell": {"a": 7.793, "b": 8.143, "c": 7.886, "alpha": 98.66, "beta": 91.12, "gamma": 94.31}, "sites": [["Nb", "2i", 0.0921, 0.1371, 0.1006], ["Nb", "2i", 0.4133, 0.3958, 0.3591], ["S", "2i", 0.0087, 0.5847, 0.7934], ["S", "2i", 0.0323, 0.8592, 0.1928], ["S", "2i", 0.0916, 0.3104, 0.4102], ["S", "2i", 0.1781, 0.0031, 0.8114], ["S", "2i", 0.2301, 0.4304, 0.084], ["S", "2i", 0.3503, 0.6933, 0.4632], ["S", "2i", 0.3978, 0.0927, 0.2061], ["S", "2i", 0.4258, 0.3343, 0.6635], ["S", "2i", 0.4398, 0.7371, 0.8947]], "relaxed_in": "r²SCAN+rVV10", "starting_structure": "a guess, made by putting other elements into another crystal's structure, and relaxing or resizing it with learned potentials"}, "ground_state": {"method": "r²SCAN+rVV10", "program": "our DFT code", "energy_above_hull_meV_per_atom": 26, "magnetic_order": "none"}, "notes_on_the_results": {"notes": ["Charges from +1 to −1 were calculated, in a supercell of 66 atoms whose images lie 11.2 Å apart. There, at one mean-value k-point, away from Γ, VASP relaxed ten defect structures with PBEsol, and then, with r²SCAN+rVV10, the best at each charge that the defect held. A relaxation stops, often at its first step in the second functional, once it is predicted to gain under 4 meV more in the first or 8 meV in the second, and that gain is counted. One that runs out of steps may have up to 50 meV left. The size correction (after Kumagai and Oba) uses a static permittivity of 5.3 to 9.1 by axis. Of three sites it is on the one that is lowest at a charge of −1, by 0.06 and 1.27 eV in PBEsol. Its other charges were started only there, and on another site its levels may differ. Of the nine sites that S has, only three were calculated.", "Its levels in DD-RSH-CAM aren't settled, since at a charge of +1 a carrier has a wide orbital, which in so small a cell gains up to 0.2 eV too much by exchange with itself.", "Counting from the valence-band top, the study from r²SCAN+rVV10's energies, in HSE06's gap of 2.0 eV, has (0/−1) at 0.48 eV. That puts (0/−1) 1.57 eV below HSE06's conduction-band bottom.", "These further numbers aren't settled. By DD-RSH-CAM's own states, at +1, 0 and −1, (+1/0) lies 0.25 eV above the valence-band top, and (0/−1) lies 0.98 eV above the valence-band top. The energy of so spread a hole depends on the cell. At its one k-point, the perfect crystal's highest filled level lies 0.10 eV below the valence-band top, and the hole gains up to 0.24 eV by exchange with itself."]}, "run_times": {"this_property": ["Our DFT code, r²SCAN DFPT permittivity and Born charges with their ground state (22 atoms, 48 k-points, further k-points of its own for the field's response): 69 s on 16 vCPUs (AMD EPYC).", "Our DFT code, RPA@r²SCAN dielectric matrix at one q-point with its ground state (22 atoms, 1 k-point, 2,057 empty bands, 150 eV screening cutoff): 50 s on 16 vCPUs (AMD EPYC).", "Our DFT code, DD-RSH-CAM single point (22 atoms, 36 k-points): 3.9 min on 32 vCPUs (AMD EPYC).", "Our DFT code, DD-RSH-CAM's screened stand-in single point with band energies (22 atoms, 36 k-points, bands at 3 k-points): 9.3 min on 32 vCPUs (AMD EPYC).", "Our DFT code, r²SCAN single point (22 atoms, 3×3×3 k-mesh): 8 s on 4 vCPUs (AMD EPYC).", "Our DFT code, r²SCAN single point (22 atoms, 90 k-points): 12 s on 16 vCPUs (AMD EPYC).", "Our DFT code, r²SCAN single point with band energies, 3 runs (22 atoms, 3×3×3 k-mesh): from 7 s (bands at 15 k-points) to 18 s (bands at 107 k-points) on 16 vCPUs (AMD EPYC), summing to 35 s.", "Our DFT code, HSE06 single point with band energies (22 atoms, 36 k-points, bands at 3 k-points): 4.4 min on 32 vCPUs (AMD EPYC).", "Our DFT code, r²SCAN single point with band energies (22 atoms, 48 k-points, bands at 4 k-points): 10 s on 16 vCPUs (AMD EPYC).", "Our DFT code, r²SCAN DFPT Γ-point phonons, permittivity and Born charges with their ground state (22 atoms, 48 k-points, further k-points of its own for the field's response): 2.6 min on 16 vCPUs (AMD EPYC).", "pydefect, finite-size charge corrections, 12 runs: 2 to 4 s each on 4 vCPUs (AMD EPYC), summing to 37 s.", "Its runs, timed or not, include those on the perfect crystal, and the semilocal search for the defect's structures."]}}